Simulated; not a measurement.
{"formula": "La2S3", "space_group": "Pnma", "property": "dielectric response", "method": {"name": "r²SCAN perturbation theory for the field, and r²SCAN+rVV10 finite displacements for the vibrations, at 0 K", "program": "dft", "known_error": "In our tests against measurements, in r²SCAN, electronic permittivities of main-group and closed-shell compounds were typically 4% too high (65 crystals), and static ones under 20 were 4% off (85, mostly measured at room temperature)."}, "notes": ["In our tests on crystals that have gaps under 1.5 eV and no Pb or Bi, the electronic permittivity was up to 40% off.", "The indices and the reflectance, at normal incidence, hold well below the gap and above the vibrations, and the polarisability is by Clausius and Mossotti's relation. A single permittivity is a mean over directions, and the single index and the reflectance follow from the mean electronic permittivity. The principal indices are listed lowest first, and the birefringence is their spread.", "Tensors have x along a and y in the plane of a and b, and a Born tensor is that of the atom at its site's listed position, with a row for each direction of the field. An element's sites are numbered in the structure's order.", "The listed frequencies are harmonic, at Γ and transverse, with each degenerate set given once. Stability away from Γ wasn't calculated.", "The remaining notes are on the crystal's structure and ground state.", "The gap in r²SCAN+rVV10 is typically 20 to 30% too narrow, by our tests."], "caution": "Some of these results are doubtful; see the notes after them.", "structure": {"cell": {"a": 7.587, "b": 4.15, "c": 15.844}, "sites": [["La", "4c", 0.145, 0.25, 0.2045], ["La", "4c", 0.2645, 0.25, 0.9558], ["S", "4c", 0.0103, 0.25, 0.3903], ["S", "4c", 0.1462, 0.25, 0.7802], ["S", "4c", 0.3714, 0.25, 0.567]], "relaxed_in": "r²SCAN+rVV10", "starting_structure": "a measured one from the Crystallography Open Database"}, "values": {"static_permittivity": 18.5, "electronic_permittivity": 6.89, "ionic_permittivity": 11.6, "refractive_index": 2.62, "principal_refractive_indices": [2.605, 2.624, 2.646], "birefringence": 0.041, "reflectance_below_the_gap": 0.201, "electronic_polarisability_Å3_per_formula_unit": 19.7, "static_permittivity_tensor": [[17.6, 0, 0], [0, 18.1, 0], [0, 0, 19.9]], "electronic_permittivity_tensor": [[6.78, 0, 0], [0, 6.89, 0], [0, 0, 7.0]], "born_charges_e": [{"site": "La1", "mean": 4.22, "tensor": [[3.88, 0, -0.03], [0, 4.72, 0], [-0.13, 0, 4.07]]}, {"site": "La2", "mean": 4.04, "tensor": [[3.99, 0, 0.02], [0, 3.98, 0], [-0.24, 0, 4.14]]}, {"site": "S1", "mean": -2.74, "tensor": [[-2.96, 0, -0.01], [0, -2.29, 0], [-0.29, 0, -2.98]]}, {"site": "S2", "mean": -2.75, "tensor": [[-2.68, 0, 0.31], [0, -3.25, 0], [0.35, 0, -2.32]]}, {"site": "S3", "mean": -2.76, "tensor": [[-2.22, 0, -0.25], [0, -3.16, 0], [-0.32, 0, -2.91]]}], "infrared_active_frequencies_cm-1": [56, 75, 80, 98, 120, 131, 150, 166, 171, 177, 182, 188, 190, 197, 203, 220, 232, 235, 269, 289, 303, 312], "permittivity_that_each_adds": [0.02, 0.17, 0.08, 0.0, 0.06, 1.4, 0.69, 0.26, 1.8, 0.0, 0.17, 1.26, 1.76, 1.4, 1.9, 0.49, 0.02, 0.04, 0.01, 0.1, 0.0, 0.0], "other_optical_frequencies_cm-1": [50, 52, 55, 80, 82, 87, 88, 91, 91, 96, 111, 129, 148, 153, 175, 176, 191, 192, 194, 201, 201, 209, 210, 212, 214, 214, 214, 226, 227, 230, 234, 272, 279, 280, 311], "highest_polar_longitudinal_frequency_cm-1": 318}, "measured": ["Measured on La2S3 (γ, Th3P4-defect structure, I-43d): electronic permittivity 7.", "Measured on La2S3 (phase not stated): refractive index 2.85 (at 589 nm).", "Measured on La2S3 (γ, Th3P4-defect structure, I-43d): refractive index 2.8 (at 550 nm).", "Measured on La2S3 (γ, Th3P4-defect structure, I-43d): static permittivity 17.2.", "Measured on La2S3 (phase not stated): static permittivity 19.6 (at 1 kHz)."], "ground_state": {"method": "r²SCAN+rVV10", "program": "dft", "energy_above_hull_meV_per_atom": 0, "magnetic_order": "none"}, "notes_on_the_results": {"notes": ["The least direct gap is only 1.28 eV in r²SCAN, whose gaps are usually too narrow, so the electronic permittivity and the figures that follow from it may be too large. In our tests r²SCAN's ε∞ was 7% above measurement in GaAs, but 29% in Cu₂O, whose band edge has d states.", "Of the 11.6 that the ions add to the mean permittivity, 1.90 comes from the vibration at 203 cm⁻¹ (kinetic energy 75% S and 25% La), 1.80 from that at 171 cm⁻¹ (83% S and 17% La) and 1.76 from that at 190 cm⁻¹ (86% S and 14% La). The lowest vibration that adds 0.1 or more is at 75 cm⁻¹ (89% La and 11% S), and adds 0.17. The polar vibrations' mean frequency, weighted by what each adds and taken over inverse squares, is 167 cm⁻¹.", "The lowest optical vibration's kinetic energy is 85% La and 15% S, and the highest one's 98% S.", "The structure's symmetry forbids piezoelectricity.", "The remaining notes are on the crystal's structure and ground state.", "Learned potentials relaxed some other structures of this formula and put them higher, and DFT didn't calculate them, so one may still be lower."]}, "run_times": {"this_property": ["r²SCAN+rVV10 finite-difference Γ-point phonons with their ground state (20 atoms, 40 k-points): 3.0 min on 16 vCPUs (AMD EPYC).", "r²SCAN DFPT permittivity and Born charges with their ground state (20 atoms, 40 k-points, further k-points of its own for the field's response): 56 s on 16 vCPUs (AMD EPYC).", "Together these used 63 vCPU-minutes."]}}